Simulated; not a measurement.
{"formula": "YBiTe3", "space_group": "R3m", "property": "orbital make-up of the electronic states", "method": {"name": "r²SCAN+rVV10, with Löwdin's projections of the states", "program": "our DFT code", "known_error": "In our tests on 61 crystals, our DFT code and VASP agreed within 0.05 eV on a centre and 1 point on a share nine times in ten, but another choice of orbitals often changes a share by 10 to 60% of itself, and typically moves a centre by 0.1 eV, or by 0.3 for an early metal's d and 0.7 for a metal's p."}, "notes": ["Our DFT code projects the states on free atoms' orbitals, made orthogonal by Löwdin's method, and our own script averages over energy, so counts and shares are approximate.", "A shell's centre is the mean energy of the middle 80% of its filled states, over all its element's atoms, and its marks are the means around their 10% and 90% points. Its count includes its share of the bonds, so a formally empty shell has one too.", "Energies are from the valence-band top, and states are counted down to −17 eV. A shell may have gaps between its marks, so its centre is a mean and needn't be a level. Weight in a distant band can pull a mark far out, and the centre too.", "The shares of the highest filled and the lowest empty state are means over any states that are degenerate with them. Those within 0.3 eV can differ, since a flatter band nearby can outweigh that state.", "The rest of the states lies in shells that aren't named, such as most elements' outer s, or in no orbital, as between the atoms. Most metals' empty p shells aren't projected on, so their neighbours' counts and shares take in part of that weight.", "The d shell of Y is wide enough to take in part of the neighbours' states, so its weight in the filled states can be too high.", "These states are calculated without spin–orbit coupling, which would split Bi 6p and Te 5p, and could mix or swap the make-up of the band edges.", "The remaining notes are on the crystal's structure and ground state.", "The ground state's two gaps alone don't show whether spin–orbit coupling has inverted the bands.", "Without spin–orbit coupling, the gap in r²SCAN+rVV10 of a compound of Pb, Bi or Po can be far wider than the real one, as it is in PbTe and Bi₂Te₃.", "With spin–orbit coupling a gap in r²SCAN+rVV10 is usually too narrow, unless the bands are inverted, so it needn't be nearer the real one than the gap without."], "values": {"filled_shells": {"Y 4d": {"electrons_per_atom": 1.9, "centre_eV": null, "lower_mark_eV": null, "upper_mark_eV": -0.9}, "Bi 6s": {"electrons_per_atom": 2.0, "centre_eV": -10.95, "lower_mark_eV": -13.0, "upper_mark_eV": -5.0}, "Bi 6p": {"electrons_per_atom": 2.6, "centre_eV": null, "lower_mark_eV": null, "upper_mark_eV": -1.6}, "Te 5s": {"electrons_per_atom": 1.8, "centre_eV": -10.53, "lower_mark_eV": -12.0, "upper_mark_eV": -8.3}, "Te 5p": {"electrons_per_atom": 4.5, "centre_eV": -2.1, "lower_mark_eV": -4.0, "upper_mark_eV": -0.8}}, "shares_within_0.3_eV_of_the_valence_band_top_percent": {"Te 5p": 83, "Bi 6s": 5, "Y 4d": 5, "Bi 6p": 3, "Te 5s": 1, "the rest": 2}, "shares_within_0.3_eV_of_the_conduction_band_bottom_percent": {"Bi 6p": 48, "Te 5p": 20, "Y 4d": 19, "Te 5s": 6, "the rest": 7}, "shares_of_the_highest_filled_state_percent": {"Te 5p": 79, "Bi 6s": 8, "Y 4d": 6, "Bi 6p": 3, "Te 5s": 2, "the rest": 3}, "shares_of_the_lowest_empty_state_percent": {"Bi 6p": 61, "Te 5p": 19, "Te 5s": 13, "Y 4d": 1, "the rest": 5}}, "structure": {"cell": {"a": 4.367, "c": 31.336}, "sites": [["Y", "3a", 0, 0, 0], ["Bi", "3a", 0, 0, 0.2024], ["Te", "3a", 0, 0, 0.385], ["Te", "3a", 0, 0, 0.6053], ["Te", "3a", 0, 0, 0.8155]], "relaxed_in": "r²SCAN+rVV10", "starting_structure": "a calculated one from the Materials Project"}, "ground_state": {"method": "r²SCAN+rVV10", "program": "our DFT code", "energy_above_hull_meV_per_atom": 26, "magnetic_order": "none"}, "notes_on_the_results": {"notes": ["Part of Y 4d lies far down, among the s bands, which pull its lower mark down to −8.8 eV, and can pull its centre too, which comes out at −2.42 eV, so neither is given as a value.", "Part of Bi 6p lies far down, among the s bands, which pull its lower mark down to −8.8 eV, and can pull its centre too, which comes out at −3.66 eV, so neither is given as a value."]}, "run_times": {"this_property": ["Our DFT code, r²SCAN+rVV10 single point with density of states (5 atoms, 7×7×7 k-mesh, 15×15×15 k-mesh for the density of states): 26 s on 16 vCPUs (AMD EPYC)."]}}